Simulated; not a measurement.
{"formula": "Y2NiIr3P4", "space_group": "P-4m2", "property": "Bader charges", "method": {"name": "r²SCAN, with Bader's analysis of the density", "program": "our DFT code", "known_error": "In our tests on over 100 crystals, our DFT code's and VASP's mean charges of an element differed by 0.01 e in the median, and by about 0.3 e at most, in perchlorates, where our DFT code's match a calculation with all the electrons."}, "notes": ["Sites are numbered by element in the order of the structure's list, and are given only where an element's atoms differ by 0.05 e or more.", "A Bader charge is not an oxidation state: in a salt it's usually smaller, and in an alloy it also counts how the atoms share the space.", "Our own script averages the atoms' charges, and gives any maximum of the density on a bond between two like atoms of a non-metal or metalloid to those atoms.", "Electrons between the atoms, as in an electride, count as an atom's unless the density has a maximum there.", "The values leave out spin–orbit coupling."], "values": {"mean_charges_e": {"Y": 1.79, "Ni": 0.06, "Ir": -0.8, "P": -0.31}, "charges_of_unlike_sites_e": {"Ir1": -0.74, "Ir2": -0.82, "P1": -0.12, "P2": -0.13, "P3": -0.5}, "mean_basin_volumes_Å3": {"Y": 14.3, "Ni": 12.6, "Ir": 19.2, "P": 14.9}}, "structure": {"cell": {"a": 4.116, "c": 9.345}, "sites": [["Y", "2g", 0, 0.5, 0.2539], ["Ni", "1a", 0, 0, 0], ["Ir", "1b", 0.5, 0.5, 0], ["Ir", "2g", 0, 0.5, 0.6154], ["P", "1c", 0.5, 0.5, 0.5], ["P", "1d", 0, 0, 0.5], ["P", "2g", 0, 0.5, 0.8674]], "relaxed_in": "r²SCAN", "starting_structure": "a calculated one from the Alexandria database"}, "ground_state": {"method": "r²SCAN", "program": "our DFT code", "energy_above_hull_meV_per_atom": 86, "magnetic_order": "none"}, "run_times": {"this_property": ["Our DFT code, r²SCAN single point with Bader charges (10 atoms, 576 k-points): 39 s on 4 vCPUs (AMD EPYC)."]}}